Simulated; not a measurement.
{"material": "amorphous SiO₂/largely crystalline HfO₂ with an oxide layer of 50% Nb and 50% Zr, at 10.9×10¹⁴ cations/cm²", "family": "thinner and thicker dipole layers between amorphous silica and largely crystalline hafnia", "design": {"dopant": "Zr", "codopant": "Nb", "share": 50, "cations": 12}, "added_cations_1e14_per_cm2": {"Nb": 5.44, "Zr": 5.44}, "method": "Learned potentials made this structure. NEP89 quenched the two films, and PET-MAD relaxed them, and then, with every mass set to 25 u, melted the middle of the stack at 5000 K, held it at 3200 K for 4.5 ps, cooled it to 1400 K in 9 ps and then to 100 K, and relaxed it. r²SCAN at 500 eV (PAW, Γ point, dipole correction) then relaxed it for up to 12 steps, towards 0.12 eV/Å. Atoms tagged 0 stayed where the potentials put them, and those tagged 2 moved as one body. The undoped stacks' and crystalline oxides' values were calculated beforehand in the DFT code, with the same PAW files. A threshold shift is the vacuum step of a blank, which is the same stack with a layer of HfO₂, less this stack's. The blank's layer has as many cations as this one. What HSE06 adds to the blank is taken from a blank with eight. No cell was tested for whether bonds still join the silica to the hafnia.", "check_against_measurements": "At this dose the method failed its check. With La, Al and Y, mean shifts from the blank were 0.37 V off, where predicting no shift gives 0.29, though the three came out in the measured order. From the stack with no layer, which wasn't the check's zero, they were 0.20 V off. The measured values were interpolated or scaled from other doses, and the other elements and quantities are unchecked at this one. No measured shift was compared for Nb. No measured shift was compared for Zr.", "limits": "There is no silicon channel, gate metal or fixed charge, and the layer was put at the interface by hand. The potentials have no explicit long-range electrostatics. PET-MAD's energies favour large dipoles more than r²SCAN's do, so it probably exaggerates differences between layers. The slab's free faces can set its gap. The melt's height is fixed by an assumed volume for each oxide, which the added thickness mostly repeats.", "note": "This is one small glass. Its step scatters from glass to glass by 0.6 to 1.2 V, depending on the layer, so only the mean of many is a prediction. A state's shares are as the DFT code divides it among the atoms, and another division would give other shares.", "zero_of_the_shifts": "The blank only adds HfO₂ to HfO₂, which should shift nothing, yet its vacuum step lies 0.41 ± 0.05 V from that of the stack with no layer, for an unknown cause. So the zero of these shifts is unsure by about that much, and those from the blank were mostly more negative than the measured ones. This layer's mean shift is negative from the blank and positive from the stack with no layer, so the calculation doesn't show which way it moves a threshold.", "threshold_shift_of_all_cells_V": {"mean": -0.252, "standard_error": 0.07, "cells": 127, "mean_from_the_stack_with_no_layer": 0.148}, "r2SCAN": {"vacuum_step_hafnia_less_silica_eV": -1.236, "slab_gap_eV": 3.464, "highest_filled_state_shares": {"Si": 0.0, "O": 0.95, "Hf": 0.04, "Nb": 0.0, "Zr": 0.01}, "lowest_empty_state_shares": {"Si": 0.01, "O": 0.32, "Hf": 0.01, "Nb": 0.59, "Zr": 0.06}, "threshold_shift_V": -0.607, "largest_force_left_eV_per_angstrom": 0.107, "dopants": {"Nb": {"effective_coordination_number": 4.65, "oxygen_bond_angstrom": 1.917, "share_of_its_oxygens_on_Si": 0.29, "share_of_its_oxygens_on_Hf": 0.21}, "Zr": {"effective_coordination_number": 5.14, "oxygen_bond_angstrom": 2.065, "share_of_its_oxygens_on_Si": 0.19, "share_of_its_oxygens_on_Hf": 0.56}}, "Si_O_Si_bridges": 42, "oxygens_on_one_Si": 12, "O_O_bonds": 0}, "structure_from_the_learned_potentials": {"cell_angstrom": [10.5, 10.5, 31.0], "elements": "Si O O O O Si O Si O O O O O O O O Si O O O O Si Si O Si Si Si Si O O O O O O O O O Si O O O Si Si O O O Si O Si Si Si Si O O Si O O O O O O O Si Si O O Si Si O Si O O Hf O O O Hf O O Hf O Hf Hf Hf O O O Hf Hf Hf O O O O O O O O O O O Hf O Hf Hf O O O Hf Hf O Hf O Hf O O O O O Hf Hf O O O O O Hf O O O O Hf Hf O Hf O O O O O O O Hf Hf Nb Zr Zr O O O O O O Nb O O O Zr O O Zr Nb O O O O Nb O O O O Zr Zr O O O O Nb O Nb O O O", "tags": "111110011001101000000000011101110111111111001001100110110110101100000001212111111121211212121212122122221121111111212222212221112212211122221222111111111111111111111111111111111111111", "positions_angstrom": [[2.744, 0.11, 11.191], [5.651, 3.741, 10.691], [1.136, 7.596, 13.752], [2.416, 9.407, 12.212], [4.077, 0.021, 10.319], [8.188, 0.898, 6.753], [1.486, 5.811, 5.104], [2.462, 5.993, 10.861], [1.218, 2.923, 18.748], [5.612, 6.841, 7.101], [10.018, 4.666, 8.364], [8.166, 2.836, 10.349], [4.423, 2.004, 14.454], [2.063, 1.444, 7.724], [8.861, 9.099, 10.144], [3.98, 1.221, 5.776], [5.26, 0.381, 6.346], [0.76, 6.857, 7.42], [5.217, 0.581, 7.947], [10.128, 4.132, 5.857], [8.543, 2.496, 7.08], [6.962, 6.324, 7.899], [1.515, 7.2, 6.013], [6.756, 0.891, 5.941], [4.861, 9.972, 9.055], [1.227, 8.32, 12.32], [9.631, 2.158, 10.593], [3.894, 0.704, 13.66], [9.312, 0.175, 5.779], [4.044, 5.98, 10.467], [7.309, 3.784, 12.71], [3.854, 7.012, 13.781], [3.102, 7.544, 6.227], [3.075, 1.237, 12.34], [1.662, 7.377, 11.091], [6.453, 8.611, 15.324], [6.263, 9.414, 9.663], [6.896, 2.938, 11.37], [1.567, 0.164, 10.077], [10.323, 1.709, 9.182], [6.41, 5.656, 9.237], [6.726, 0.32, 12.97], [1.259, 4.335, 5.818], [4.125, 8.691, 8.362], [1.624, 5.38, 9.661], [7.865, 5.227, 7.034], [2.407, 1.551, 6.094], [6.981, 5.729, 14.516], [6.412, 5.085, 13.166], [0.943, 5.465, 8.241], [9.067, 4.085, 7.112], [7.72, 9.153, 9.022], [7.682, 9.627, 12.439], [0.387, 9.993, 7.643], [9.048, 9.766, 11.582], [10.498, 3.133, 11.577], [1.448, 0.438, 5.398], [9.394, 0.832, 11.493], [6.338, 6.048, 11.835], [7.754, 7.709, 8.332], [8.812, 9.855, 16.472], [8.077, 10.421, 8.098], [5.556, 5.38, 10.56], [1.071, 1.603, 17.758], [0.643, 8.482, 5.461], [5.111, 9.277, 6.022], [0.287, 9.986, 6.02], [4.492, 8.036, 6.905], [2.027, 2.975, 5.36], [0.948, 0.635, 8.644], [1.867, 4.512, 7.321], [4.834, 4.606, 13.236], [8.495, 9.737, 24.357], [9.893, 4.534, 16.908], [4.614, 9.73, 25.844], [8.67, 2.508, 22.289], [9.394, 8.104, 21.441], [6.623, 3.893, 19.839], [5.882, 10.072, 21.886], [3.587, 6.23, 20.102], [9.367, 0.884, 20.328], [5.885, 8.068, 21.85], [0.66, 0.975, 25.454], [2.132, 8.165, 21.769], [7.38, 0.988, 24.074], [8.678, 6.225, 22.285], [7.765, 3.443, 15.732], [5.912, 0.983, 25.468], [5.854, 2.233, 18.715], [3.252, 6.221, 24.363], [7.616, 6.223, 17.349], [1.805, 9.723, 25.882], [3.112, 6.372, 22.198], [4.614, 6.224, 25.845], [3.965, 4.286, 20.4], [1.807, 6.22, 25.882], [7.464, 7.715, 20.587], [7.06, 6.236, 25.896], [1.809, 2.722, 25.881], [2.046, 1.082, 21.062], [4.664, 4.48, 23.88], [0.662, 7.973, 25.459], [4.66, 0.978, 23.882], [0.661, 4.473, 25.458], [2.321, 3.024, 20.525], [7.238, 8.93, 18.172], [4.617, 2.732, 25.837], [0.688, 3.047, 21.792], [7.547, 0.967, 21.62], [7.11, 5.842, 19.566], [1.531, 0.21, 18.417], [4.241, 0.876, 21.688], [3.54, 2.782, 22.301], [0.176, 1.04, 21.826], [9.907, 0.987, 23.87], [6.91, 0.733, 19.742], [9.912, 7.982, 23.875], [4.664, 7.972, 23.885], [9.864, 9.736, 25.828], [5.911, 4.483, 25.47], [8.498, 6.236, 24.363], [5.975, 2.194, 21.931], [7.382, 7.984, 24.077], [7.06, 2.734, 25.89], [7.057, 9.734, 25.887], [5.897, 5.923, 21.423], [5.296, 4.036, 21.834], [3.255, 9.721, 22.357], [2.134, 0.973, 24.066], [9.866, 6.231, 25.836], [9.744, 8.883, 19.372], [8.496, 2.737, 24.359], [3.25, 9.724, 24.365], [1.422, 4.95, 20.391], [8.488, 0.088, 18.59], [10.015, 1.41, 17.359], [9.909, 4.485, 23.874], [2.138, 7.972, 24.073], [7.382, 4.49, 24.079], [2.134, 4.472, 24.068], [1.261, 8.839, 16.313], [9.868, 2.733, 25.83], [5.913, 7.98, 25.472], [3.25, 2.724, 24.36], [3.931, 2.446, 16.247], [4.118, 5.708, 17.073], [10.235, 4.944, 21.696], [8.48, 9.737, 22.289], [2.107, 7.81, 19.76], [9.311, 5.274, 19.784], [0.538, 9.456, 21.776], [4.242, 1.727, 19.854], [2.112, 5.99, 15.587], [8.451, 5.123, 15.822], [4.823, 1.179, 17.169], [4.842, 3.643, 17.59], [3.258, 10.173, 14.731], [1.002, 8.779, 18.423], [2.25, 5.155, 12.221], [1.87, 3.645, 14.125], [4.459, 8.559, 14.874], [7.757, 8.265, 16.553], [6.482, 1.448, 11.83], [9.999, 2.083, 14.412], [5.204, 10.23, 13.239], [2.117, 2.05, 16.561], [0.712, 7.277, 15.599], [5.23, 6.183, 18.787], [10.286, 9.002, 12.227], [7.324, 0.88, 14.341], [7.45, 1.527, 17.51], [0.491, 5.093, 18.501], [8.52, 1.511, 15.769], [9.249, 7.195, 15.569], [3.974, 4.373, 15.53], [9.73, 4.918, 14.215], [4.183, 7.625, 16.539], [0.172, 3.492, 13.482], [0.413, 6.903, 17.648], [3.191, 5.226, 13.911], [2.64, 5.568, 18.307], [0.488, 6.867, 21.717], [4.368, 8.046, 20.7]]}, "structure_after_r2SCAN": {"cell_angstrom": [10.5, 10.5, 31.0], "elements": "Si O O O O Si O Si O O O O O O O O Si O O O O Si Si O Si Si Si Si O O O O O O O O O Si O O O Si Si O O O Si O Si Si Si Si O O Si O O O O O O O Si Si O O Si Si O Si O O Hf O O O Hf O O Hf O Hf Hf Hf O O O Hf Hf Hf O O O O O O O O O O O Hf O Hf Hf O O O Hf Hf O Hf O Hf O O O O O Hf Hf O O O O O Hf O O O O Hf Hf O Hf O O O O O O O Hf Hf Nb Zr Zr O O O O O O Nb O O O Zr O O Zr Nb O O O O Nb O O O O Zr Zr O O O O Nb O Nb O O O", "tags": "111110011001101000000000011101110111111111001001100110110110101100000001212111111121211212121212122122221121111111212222212221112212211122221222111111111111111111111111111111111111111", "positions_angstrom": [[2.749, 0.073, 11.202], [5.756, 3.696, 10.723], [1.213, 7.559, 13.837], [2.392, 9.372, 12.21], [4.087, -0.003, 10.334], [8.188, 0.898, 6.753], [1.486, 5.811, 5.104], [2.512, 5.886, 10.899], [1.3, 2.854, 18.84], [5.612, 6.841, 7.101], [10.018, 4.666, 8.364], [8.253, 2.766, 10.416], [4.438, 1.942, 14.492], [2.063, 1.444, 7.724], [8.86, 9.094, 10.156], [3.98, 1.221, 5.776], [5.26, 0.381, 6.346], [0.76, 6.857, 7.42], [5.217, 0.581, 7.947], [10.128, 4.132, 5.857], [8.543, 2.496, 7.08], [6.962, 6.324, 7.899], [1.515, 7.2, 6.013], [6.756, 0.891, 5.941], [4.861, 9.972, 9.055], [1.261, 8.237, 12.378], [9.715, 2.101, 10.67], [3.928, 0.639, 13.691], [9.312, 0.175, 5.779], [4.094, 5.88, 10.503], [7.428, 3.767, 12.741], [3.942, 6.956, 13.842], [3.102, 7.544, 6.227], [3.109, 1.175, 12.37], [1.725, 7.26, 11.194], [6.537, 8.555, 15.384], [6.265, 9.412, 9.656], [6.987, 2.9, 11.428], [1.594, 0.14, 10.062], [10.354, 1.709, 9.215], [6.428, 5.638, 9.233], [6.791, 0.293, 13.053], [1.259, 4.335, 5.818], [4.125, 8.691, 8.362], [1.661, 5.368, 9.652], [7.865, 5.227, 7.034], [2.407, 1.551, 6.094], [7.138, 5.721, 14.517], [6.536, 5.072, 13.186], [0.943, 5.465, 8.241], [9.067, 4.085, 7.112], [7.725, 9.154, 9.028], [7.74, 9.604, 12.497], [0.387, 9.993, 7.643], [9.093, 9.698, 11.617], [10.586, 3.067, 11.657], [1.448, 0.438, 5.398], [9.524, 0.749, 11.544], [6.432, 6.009, 11.836], [7.754, 7.709, 8.332], [8.877, 9.855, 16.53], [8.077, 10.421, 8.098], [5.625, 5.33, 10.582], [1.15, 1.545, 17.838], [0.643, 8.482, 5.461], [5.111, 9.277, 6.022], [0.287, 9.986, 6.02], [4.492, 8.036, 6.905], [2.027, 2.975, 5.36], [0.948, 0.635, 8.644], [1.867, 4.512, 7.321], [4.965, 4.579, 13.284], [8.603, 9.68, 24.462], [9.991, 4.501, 16.961], [4.722, 9.673, 25.948], [8.759, 2.447, 22.39], [9.473, 8.046, 21.528], [6.676, 3.849, 19.905], [5.973, 10.02, 21.982], [3.698, 6.193, 20.177], [9.451, 0.829, 20.415], [5.961, 8.013, 21.954], [0.768, 0.919, 25.559], [2.206, 8.093, 21.886], [7.488, 0.931, 24.179], [8.755, 6.163, 22.386], [7.812, 3.429, 15.821], [6.02, 0.926, 25.572], [5.912, 2.185, 18.78], [3.36, 6.164, 24.468], [7.683, 6.173, 17.389], [1.913, 9.666, 25.986], [3.22, 6.318, 22.294], [4.722, 6.168, 25.95], [4.018, 4.245, 20.505], [1.915, 6.164, 25.986], [7.544, 7.66, 20.684], [7.168, 6.18, 26.0], [1.918, 2.665, 25.986], [2.125, 1.019, 21.16], [4.772, 4.424, 23.984], [0.771, 7.917, 25.563], [4.769, 0.921, 23.987], [0.77, 4.416, 25.562], [2.389, 2.967, 20.63], [7.343, 8.896, 18.246], [4.726, 2.676, 25.941], [0.763, 2.983, 21.901], [7.623, 0.917, 21.71], [7.186, 5.794, 19.654], [1.599, 0.15, 18.5], [4.319, 0.811, 21.78], [3.619, 2.722, 22.4], [0.256, 0.969, 21.924], [10.015, 0.931, 23.975], [6.984, 0.693, 19.825], [10.02, 7.925, 23.979], [4.773, 7.916, 23.99], [9.973, 9.68, 25.933], [6.019, 4.426, 25.574], [8.606, 6.18, 24.468], [6.058, 2.152, 22.019], [7.491, 7.928, 24.182], [7.168, 2.677, 25.994], [7.165, 9.677, 25.991], [5.963, 5.866, 21.487], [5.357, 3.979, 21.919], [3.344, 9.652, 22.459], [2.242, 0.916, 24.171], [9.974, 6.174, 25.941], [9.836, 8.829, 19.458], [8.604, 2.68, 24.463], [3.358, 9.667, 24.469], [1.469, 4.877, 20.473], [8.568, 0.069, 18.674], [10.091, 1.379, 17.443], [10.017, 4.428, 23.978], [2.246, 7.915, 24.178], [7.49, 4.433, 24.184], [2.242, 4.416, 24.173], [1.37, 8.78, 16.406], [9.976, 2.676, 25.935], [6.021, 7.924, 25.577], [3.358, 2.668, 24.464], [3.998, 2.4, 16.299], [4.183, 5.656, 17.14], [10.299, 4.873, 21.783], [8.576, 9.686, 22.386], [2.189, 7.74, 19.874], [9.379, 5.23, 19.863], [0.621, 9.39, 21.874], [4.327, 1.674, 19.958], [2.232, 5.924, 15.654], [8.54, 5.095, 15.884], [4.911, 1.135, 17.208], [4.845, 3.581, 17.689], [3.296, 10.086, 14.744], [1.095, 8.712, 18.529], [2.346, 5.033, 12.262], [1.976, 3.592, 14.234], [4.534, 8.504, 14.949], [7.849, 8.242, 16.619], [6.561, 1.425, 11.914], [10.083, 2.066, 14.485], [5.269, 10.198, 13.296], [2.187, 1.989, 16.637], [0.826, 7.222, 15.692], [5.316, 6.132, 18.849], [10.285, 8.842, 12.242], [7.392, 0.855, 14.424], [7.542, 1.526, 17.608], [0.572, 5.028, 18.584], [8.6, 1.496, 15.852], [9.363, 7.18, 15.679], [4.123, 4.329, 15.578], [9.861, 4.903, 14.286], [4.258, 7.592, 16.616], [0.281, 3.461, 13.563], [0.532, 6.844, 17.74], [3.304, 5.156, 13.964], [2.724, 5.52, 18.393], [0.563, 6.802, 21.811], [4.471, 8.006, 20.782]]}, "run_times": ["melt and quench of 2 cells with the learned potential PET-MAD, 64 runs (183 atoms): 2,606 to 5,944 s each on 4 vCPUs (AMD EPYC, Intel Xeon).", "r²SCAN relaxation, 127 runs (183 atoms): 111 to 763 s each on 16 vCPUs (AMD EPYC, Intel Xeon).", "HSE06 single point, 4 runs (183 atoms): 611 to 882 s each on 16 vCPUs (AMD EPYC, Intel Xeon)."]}